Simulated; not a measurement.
{"formula": "Rb3K2InBr6", "space_group": "C2/m", "property": "refractive index and optical absorption", "method": {"name": "r²SCAN+rVV10 by independent particles, moved to HSE06's gap, without excitons, local fields, phonons or spin–orbit coupling", "program": "dft", "known_error": "In our tests on 54 crystals with direct gaps over 1.2 eV, it missed the refractive index measured below the gap by 3% on average, while Abbe numbers were about a quarter too high, and absorption near the edge was often only half the measured."}, "notes": ["The onsets share the error of HSE06's gap. In our tests on 31 oxides and halides of Zn, Cd, Ga, In, Ge, Sn or Sb, HSE06's gap was nearly always narrower than the measured one, by 0.55 eV on average.", "Coordinates of k are in the reciprocal axes of the conventional cell.", "The remaining notes are on the crystal's structure and ground state.", "The gap of a halide in r²SCAN+rVV10 is typically 25 to 35% too narrow, by our tests."], "structure": {"cell": {"a": 20.612, "b": 4.734, "c": 9.479, "beta": 102.95}, "sites": [["Rb", "2a", 0, 0, 0], ["Rb", "4i", 0.335, 0, 0.6649], ["K", "4i", 0.3327, 0, 0.1651], ["In", "2c", 0, 0, 0.5], ["Br", "4i", 0.1652, 0, 0.5933], ["Br", "4i", 0.1692, 0, 0.0779], ["Br", "4i", 0.4959, 0, 0.2538]], "relaxed_in": "r²SCAN+rVV10", "starting_structure": "a calculated one from the Alexandria database"}, "values": {"refractive_index_at_long_wavelengths": 1.73, "electronic_permittivity": 2.98, "refractive_index_at_589_nm": 1.77, "birefringence_at_long_wavelengths": 0.006, "birefringence_at_589_nm": 0.005, "abbe_number": 22, "onset_of_direct_absorption_at_1_per_μm_eV": 4.02, "onset_above_band_gap_eV": 0.06, "onset_of_direct_absorption_at_10_per_μm_eV": 4.55, "direct_absorption_at_589_nm_per_μm": 0, "efficiency_of_an_ideal_solar_cell_0.5_μm_thick_by_direct_absorption_percent": 0.0}, "ground_state": {"method": "r²SCAN+rVV10", "program": "dft", "energy_above_hull_meV_per_atom": 22, "magnetic_order": "none"}, "notes_on_the_results": {"notes": ["Every transition is moved up by 0.52 eV, which makes the least direct gap 4.02 eV, as in HSE06. The band gap in HSE06 is 3.97 eV, and without phonons nothing is absorbed between the two.", "The transition across r²SCAN+rVV10's least direct gap, at the zone-boundary point k = (1, 0, −0.5), is allowed: its Kane energy 2|p|²/m is 1.32 eV, as a mean over polarisations.", "Some polarisation reaches 1 per μm at 4.02 eV, and at 4.44 eV all of them do, a spread of 0.42 eV. The first polarisation lies at 10° from c and the last along b, 90° apart.", "Up to 11 eV, the mean ε₂, smoothed by 0.1 eV, has peaks of 2.6 at 4.7 eV, 3.9 at 6.3 eV, 2.9 at 7.2 eV and 3.1 at 8.3 eV."]}, "run_times": {"this_property": ["HSE06 single point with band energies (12 atoms, 15 k-points, bands at 7 k-points): 10 s on 16 vCPUs (AMD EPYC).", "r²SCAN+rVV10 single point with independent-particle optics (12 atoms, 36 k-points, 126 bands, k·p interpolation between the k-points): 94 s on 4 vCPUs (Intel Xeon).", "r²SCAN+rVV10 single point with independent-particle optics (12 atoms, 36 k-points, 1 k-point for the optics, 31 empty bands): 61 s on 4 vCPUs (Intel Xeon).", "Together these used 13 vCPU-minutes."]}}